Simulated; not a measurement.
{"formula": "Rb3AuGe4", "space_group": "Pmmn", "property": "point defect", "of": {"defect": "As on Ge's site", "site": ["Ge", "4f", 0.5543, 0.25, 0.5576]}, "method": {"name": "DD-RSH-CAM supercell at one k-point, with the atoms held where r²SCAN left them after a search in PBEsol, and corrected for its size", "program": "VASP 6.6.1, with our DFT code for the band gap and the permittivities, and pydefect 0.10.1 for the correction", "known_error": "Seventeen donors' levels were 0.19 eV from measured ones on average, but the six deeper than 0.1 eV were 0.4 off and the worst 1.7."}, "notes": ["Charges from +1 to −1 were calculated, in a supercell of 64 atoms whose images lie 13.9 Å apart. There, at one mean-value k-point, away from Γ, VASP relaxed eleven defect structures with PBEsol, and then, with r²SCAN, the best at each charge that the defect held. A relaxation stops, often at its first step in the second functional, once it is predicted to gain under 4 meV more in the first or 8 meV in the second, and that gain is counted. One that runs out of steps may have up to 50 meV left. The size correction (after Kumagai and Oba) uses a static permittivity of 9.1 to 16.0 by axis. Of two sites it is on the one that is lowest at a charge of +1, by 0.04 eV in PBEsol. Its other charges were started only there, and on another site its levels may differ.", "Only the nearest neighbours are listed, so longer bonds may be left out.", "A shallow level's depth isn't the hybrid's own, since the model takes its mass and permittivity from the study in r²SCAN.", "The remaining notes are on the crystal's structure and ground state.", "In an intermetallic compound, boride, carbide or silicide of a transition metal, the gap in r²SCAN can be too wide as well as too narrow."], "caution": "Some of these results are doubtful; see the notes after them.", "structure": {"origin_choice": 2, "cell": {"a": 6.943, "b": 12.505, "c": 6.136}, "sites": [["Rb", "2a", 0.25, 0.25, 0.0705], ["Rb", "4e", 0.25, 0.0149, 0.6661], ["Au", "2b", 0.25, 0.75, 0.8096], ["Ge", "4e", 0.25, 0.6404, 0.1724], ["Ge", "4f", 0.5543, 0.25, 0.5576]], "relaxed_in": "r²SCAN", "starting_structure": "a measured one from the Crystallography Open Database"}, "values": {"host_band_gap_eV": 1.52, "stable_charges": [1, 0], "further_charges_may_be_stable": true, "transition_levels": [{"charges": "+1/0", "above_valence_band_eV": 1.46, "below_conduction_band_eV": 0.06, "kind": "shallow donor"}]}, "ground_state": {"method": "r²SCAN", "program": "our DFT code", "energy_above_hull_meV_per_atom": 0, "magnetic_order": "none"}, "notes_on_the_results": {"notes": ["VASP then ran DD-RSH-CAM on three of the defect's structures and on the perfect cell, with the atoms held. Those are the states that were stable in r²SCAN or might become so, and the hybrid hasn't tested any other charge. The valence-band top is the perfect cell's highest level, moved by r²SCAN's step from its k-point to the true top, and the gap of 1.5 eV is DD-RSH-CAM's by our DFT code. These values leave out spin–orbit coupling, which narrows the ground state's gap by 0.09 eV. DD-RSH-CAM's share of exact exchange falls from 100% at short range to 12% at long range, which is the inverse of the crystal's electronic permittivity, and is half way between at 0.4 Å. Where a band edge is made of d levels whose shell isn't full, DD-RSH-CAM's gap can be far too wide: by 1 to 3 eV in the monoxides from MnO to NiO (Liu et al., 2020, J. Phys.: Condens. Matter 32, 015502). In our tests it is 0.7 eV too wide in TiO₂, whose shell is empty, and in LiCoO₂, whose cobalt has no moment, it is 6.5 eV where HSE06 gives 4.2.", "As the Fermi level rises through the gap, the defect's charge goes from +1 to 0. (+1/0) is shallow: no deeper state of its electron was found, and a hydrogen-like model with a calculated band mass of 0.59 free-electron masses binds it by roughly 0.062 eV. No negative state was found to be stable in the gap (but no starting structure put a second electron into the first one's distortion).", "Counting from the valence-band top, the study from r²SCAN's energies, in HSE06's gap of 1.3 eV, has (+1/0) at 1.08 eV. That puts (+1/0) 0.24 eV below HSE06's conduction-band bottom. That study's energy at a charge of 0 isn't plain r²SCAN's, whose self-interaction tends to spread a carrier. The trapped electron's energy is taken from its orbital, as calculated in the same structure without that carrier. Not all of that study's levels are settled.", "At a charge of +1, it has 3 Ge at 2.52 to 2.67 Å and 1 Au at 2.67 Å, where Ge had 3 Ge at 2.54 to 2.72 Å and 1 Au at 2.63 Å.", "At a charge of −1 the extra electrons spread widely from each of the search's usual starting structures that settled in PBEsol, whose conduction band lies too low. So four distorted starting structures were relaxed again at a k-point where that band lies 0.08 eV higher. The lowest structure that kept those electrons localised wasn't the best at that charge back at the usual k-point. A DX centre isn't ruled out.", "These further numbers aren't settled. Another state at a charge of 0 isn't counted, since a carrier has a wide orbital, which in so small a cell gains too much by exchange with itself. If it is counted, then by DD-RSH-CAM's own states, at +1 and 0, (+1/0) lies 0.06 eV inside the conduction band. The energy of so spread an electron depends on the cell. At its one k-point, the perfect crystal's lowest empty level lies 0.46 eV above the conduction-band bottom, and the electron gains up to 0.18 eV by exchange with itself."]}, "run_times": {"this_property": ["Our DFT code, r²SCAN DFPT permittivity and Born charges with their ground state (16 atoms, 48 k-points, 168-point k-mesh for the density and further k-points of its own for the field's response): 2.6 min on 16 vCPUs (AMD EPYC).", "Our DFT code, RPA@r²SCAN dielectric matrix at one q-point with its ground state (16 atoms, 2 k-points, 2,222 empty bands, 100 eV screening cutoff): 2.5 min on 16 vCPUs (AMD EPYC).", "Our DFT code, DD-RSH-CAM single point (16 atoms, 32 k-points): 1.9 min on 32 vCPUs (AMD EPYC).", "Our DFT code, DD-RSH-CAM's screened stand-in single point with band energies (16 atoms, 32 k-points, bands at 5 k-points): 3.8 min on 32 vCPUs (AMD EPYC).", "Our DFT code, r²SCAN single point (16 atoms, 18 k-points): 15 s on 4 vCPUs (AMD EPYC).", "Our DFT code, HSE06 single point with band energies (16 atoms, 32 k-points, bands at 5 k-points): 3.3 min on 32 vCPUs (AMD EPYC).", "Our DFT code, r²SCAN single point with band energies (16 atoms, 75 k-points, bands at 4 k-points): 29 s on 4 vCPUs (AMD EPYC).", "Our DFT code, r²SCAN DFPT Γ-point phonons, permittivity and Born charges with their ground state (16 atoms, 48 k-points, 168-point k-mesh for the density and further k-points of its own for the field's response): 4.0 min on 16 vCPUs (AMD EPYC).", "pydefect, finite-size charge corrections, 22 runs: 2 to 4 s each on 4 vCPUs, summing to 52 s.", "Its runs, timed or not, include those on the perfect crystal, and the semilocal search for the defect's structures."]}}